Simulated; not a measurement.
{"formula": "SmPd2Ga", "space_group": "Pnma", "property": "electric field gradients and quadrupole couplings", "method": {"name": "r²SCAN", "program": "our DFT code", "known_error": "In our tests on 74 crystals, 83 quadrupole couplings of various elements lay typically 10% from the measured ones, and within 25% four times in five, though small ones can be far off."}, "notes": ["The gradients are for atoms at rest. Vzz is the tensor's principal value of largest size. A coupling is the size of eQVzz/h, for the isotope's tabulated quadrupole moment Q (Stone, IAEA, INDC(NDS)-0833, 2021).", "The gradient at Pd is what is left of large parts that cancel. In our repeats of gradients over 0.3 × 10²¹ V/m² that passed our other checks, our DFT code's and VASP's sizes differed by over a quarter at 3 of 36 sites of Pd and 12 of 55 of Pt.", "In our tests on five metals of lanthanides with 4f in the core, each relaxed in both codes, our DFT code's and VASP's gradients at atoms other than the lanthanide and Pt differed by up to a quarter, and small ones and their asymmetries by more.", "Any hyperfine field from the 4f moments of Sm is left out.", "The remaining notes are on the crystal's structure and ground state.", "Sm is calculated as trivalent, with its 4f electrons held in the core, so their moment and levels are left out. Its PAW file is pslibrary's, regenerated with an added f projector that was set by agreement with VASP."], "caution": "Some of these results are doubtful; see the notes after them.", "structure": {"cell": {"a": 7.457, "b": 7.087, "c": 5.665}, "sites": [["Sm", "4c", 0.0327, 0.25, 0.148], ["Pd", "8d", 0.1794, 0.0526, 0.5886], ["Ga", "4c", 0.3815, 0.25, 0.8525]], "relaxed_in": "r²SCAN", "starting_structure": "a calculated one from the Materials Project"}, "values": {"sites": {"Sm": {"Vzz_1e21_V_per_m2": null}, "Pd": {"Vzz_1e21_V_per_m2": -6.78, "asymmetry": 0.74, "isotope": "105Pd", "quadrupole_coupling_size_MHz": 108, "highest_NQR_line_MHz": 29.9}, "Ga": {"Vzz_1e21_V_per_m2": 5.32, "asymmetry": 0.11, "Vzz_axis": "at 82° to its shortest bond (to Pd)", "isotope": "69Ga", "quadrupole_coupling_size_MHz": 22.0, "highest_NQR_line_MHz": 11.0}}}, "ground_state": {"method": "r²SCAN", "program": "our DFT code", "energy_above_hull_meV_per_atom": 0, "magnetic_order_without_4f_moments": "none"}, "notes_on_the_results": {"notes": ["In 10²¹ V/m², Vzz comes out as +6.86 (asymmetry 0.43) at Sm. That isn't given as a value, since the 4f electrons are frozen as a round shell, which leaves out their own gradient.", "Among the atoms of Ga, Vzz lies along 2 different directions.", "By Löwdin's projections, Ga's p orbital along the axis of Vzz holds 0.74 electrons, and the two across it 0.86 each on average. These counts move charge from anions to cations, so they compare only between sites with like neighbours, and to about 0.03 electron. In our tests an imbalance of under 0.2 electron followed the gradient poorly.", "At Pd, a coarser mesh of k-points may change the gradient by up to a quarter, or by 0.04 × 10²¹ V/m² where it is small."]}, "run_times": {"this_property": ["Our DFT code, r²SCAN single point with electric field gradients, 2 runs (16 atoms): 18 s (300 k-points) and 20 s (630 k-points) on 16 vCPUs (AMD EPYC).", "Our DFT code, r²SCAN single point (16 atoms, 300 k-points): 27 s on 16 vCPUs (AMD EPYC).", "Together these used 17 vCPU-minutes."]}}